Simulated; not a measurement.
{"formula": "C16H14N2O3S2", "space_group": "P-1", "property": "spin–orbit splittings at the band edges", "method": {"name": "r²SCAN with spin–orbit coupling", "program": "dft", "known_error": "In our tests on 11 semiconductors with no atom heavier than tellurium, r²SCAN's split-off energies were typically 5% under the measured ones (in Carrier and Wei, arXiv:cond-mat/0403409), while its gaps are usually too narrow, and its spin splittings have had only one test against measurement (Sakano et al., arXiv:1205.3005)."}, "notes": ["The bands, and so the gap, were made self-consistent with spin–orbit coupling, with no atom moved.", "The crystal has an inversion, which with time reversal keeps every level twofold, so no band's spins are split.", "Coordinates of k are in the reciprocal axes of the conventional cell.", "The remaining notes are on the crystal's structure and ground state.", "In a crystal of molecules, the gap in r²SCAN+rVV10 was typically 35 to 45% narrower than by G₀W₀ in our tests."], "values": {"r²SCAN_gap_without_the_coupling_eV": 2.82, "r²SCAN_gap_with_the_coupling_eV": 2.82, "valence_top_at": "near k = (0.5, 0.33, 0.29)", "conduction_bottom_at": "zone-boundary point k = (0, 0, 0.5)", "valence_spin_splitting_meV": 0, "valence_spin_splitting_coefficient_α_eV_Å": 0, "conduction_spin_splitting_meV": 0, "conduction_spin_splitting_coefficient_α_eV_Å": 0}, "structure": {"cell": {"a": 7.033, "b": 7.729, "c": 13.938, "alpha": 83.02, "beta": 88.18, "gamma": 82.29}, "sites": [["C", "2i", 0.0223, 0.0304, 0.3584], ["C", "2i", 0.1504, 0.1423, 0.9652], ["C", "2i", 0.1634, 0.4583, 0.8995], ["C", "2i", 0.1672, 0.6829, 0.3529], ["C", "2i", 0.2246, 0.5119, 0.6015], ["C", "2i", 0.2301, 0.5279, 0.4998], ["C", "2i", 0.2593, 0.2915, 0.9303], ["C", "2i", 0.2636, 0.5955, 0.8633], ["C", "2i", 0.305, 0.3591, 0.6546], ["C", "2i", 0.3205, 0.3822, 0.455], ["C", "2i", 0.3195, 0.4071, 0.3528], ["C", "2i", 0.3962, 0.2165, 0.6093], ["C", "2i", 0.4046, 0.2288, 0.5101], ["C", "2i", 0.4373, 0.5995, 0.1096], ["C", "2i", 0.4599, 0.2656, 0.9263], ["C", "2i", 0.4633, 0.5644, 0.8581], ["H", "2i", -0.0036, 0.1852, 0.9672], ["H", "2i", 0.0083, 0.4819, 0.9025], ["H", "2i", -0.0049, 0.8427, 0.686], ["H", "2i", 0.1117, -0.0065, 0.6041], ["H", "2i", 0.1346, 0.0268, 0.4109], ["H", "2i", 0.1566, 0.6223, 0.6365], ["H", "2i", 0.1939, 0.0845, 0.0379], ["H", "2i", 0.1783, 0.0395, 0.9173], ["H", "2i", 0.188, 0.7244, 0.8395], ["H", "2i", 0.2994, 0.3479, 0.7328], ["H", "2i", 0.2825, 0.6202, 0.1145], ["H", "2i", 0.4606, 0.0994, 0.6535], ["H", "2i", 0.4783, 0.1241, 0.4726], ["H", "2i", 0.4638, 0.863, 0.0498], ["O", "2i", 0.2157, 0.2937, 0.1615], ["O", "2i", 0.4121, 0.2698, 0.3086], ["O", "2i", 0.4732, 0.9006, 0.8176], ["N", "2i", 0.1544, 0.6804, 0.4469], ["N", "2i", 0.2424, 0.549, 0.3019], ["S", "2i", 0.0923, 0.8727, 0.2751], ["S", "2i", 0.4116, 0.2641, 0.1906]], "relaxed_in": "r²SCAN+rVV10", "starting_structure": "a measured one from the Crystallography Open Database"}, "ground_state": {"method": "r²SCAN+rVV10", "program": "dft", "energy_above_hull_meV_per_atom": 232, "magnetic_order": "none"}, "notes_on_the_results": {"notes": ["Without the coupling, neither edge is a threefold level that lies clear of the other bands, so no split-off energy is given."]}, "run_times": {"this_property": ["r²SCAN single point, 2 runs (74 atoms): 9 s (18 k-points) and 31 s (60 k-points) on 16 vCPUs (AMD EPYC).", "r²SCAN single point with band energies, 3 runs (74 atoms, 18 k-points): from 15 s (bands at 15 k-points) to 55 s (bands at 95 k-points) on 16 vCPUs (AMD EPYC), summing to 92 s.", "r²SCAN+SOC single point with band energies (74 atoms, 18 k-points, with a search for the band edges over many further k-points): 34 s on 16 vCPUs (AMD EPYC).", "Together these used 44 vCPU-minutes."]}}